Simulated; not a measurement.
{"formula": "Cs2LaGdO4", "space_group": "P-3m1", "property": "magnetocrystalline anisotropy and orbital moments", "method": {"name": "r²SCAN with spin–orbit coupling, in the projected form, by second variation, and then self-consistently", "program": "dft", "known_error": "On insulators of Gd and Eu in our tests, the results that passed our checks missed the measured anisotropy by up to 0.4 meV for each such atom. r²SCAN has no unique form for spins that can tilt. On 60 random magnets with small cells, in the DFT code but with older PAW data and coarser k-meshes, the spin–orbit part in its multicollinear form, which we trust less, differed from the projected form's by a median of 21%, and had the other sign for 6."}, "notes": ["These values belong to the calculated collinear order, which may well not be the real one, and another order would have others.", "A half-filled f shell has next to no orbital moment, so its own anisotropy is small. In our tests on gadolinium and on compounds of it and of europium, the results that passed our checks missed the measured anisotropy by up to 0.4 meV for each such atom in insulators, in r²SCAN, and by up to 1.8 in metals, in PBEsol.", "The anisotropy is for 0 K, and includes the dipolar energy. We haven't tested the orbital moments against measurements.", "The remaining notes are on the crystal's structure and ground state.", "The gap in r²SCAN is typically 20 to 30% too narrow, by our tests.", "r²SCAN can choose the wrong magnetic order, or give one to a crystal that really has none."], "structure": {"cell": {"a": 3.678, "c": 13.742}, "sites": [["Cs", "2d", "1/3", "2/3", 0.2538], ["La", "1a", 0, 0, 0], ["Gd", "1b", 0, 0, 0.5], ["O", "2d", "1/3", "2/3", 0.5808], ["O", "2d", "1/3", "2/3", 0.9114]], "relaxed_in": "r²SCAN", "starting_structure": "a calculated one from the Open Quantum Materials Database"}, "values": {"anisotropy_constant_MJ_per_m3": 0.033, "anisotropy_energy_meV_per_magnetic_atom": 0.033, "easy_axis": "a", "hard_axis": "[0.50 1 0.01]", "direction_is_clear_of_the_known_error": false, "orbital_moments_μB": {"spins along a": {"Gd": 0.016}, "spins along [−0.09 −0.18 1]": {"Gd": 0.019}}}, "ground_state": {"method": "r²SCAN", "program": "dft", "energy_above_hull_meV_per_atom": 16, "magnetic_order": "antiferromagnetic"}, "notes_on_the_results": {"notes": ["In the calculated order, spins are opposed in 2/3 of the Gd–Gd pairs at 3.68 Å. The real crystal's pattern can be another.", "Spin–orbit coupling is added to the collinear state by second variation, and then self-consistently. In r²SCAN the spin moments within atomic spheres are Gd ±6.88 μB. Without spin–orbit coupling, and on a rough k-mesh, the gap is about 3.3 eV. With the coupling, the narrowest in the self-consistent runs is 3.27 eV.", "The easiest direction comes out as a. Spins along [−0.09 −0.18 1] cost 0.0333 meV per magnetic atom more, and along [0.50 1 0.01], the hardest, 0.2824. The barrier between the first two is K = 0.0331 MJ/m³. K is less than semilocal functionals can miss by for half-filled f shells, so which direction is easier isn't settled. The order has less symmetry than the crystal, and this is for the domain whose spins are reversed by the shortest step along [110] and kept by that along a.", "In meV per magnetic atom, the energy along [−0.09 −0.18 1] less that along a is made of −0.040 from spin–orbit coupling in second variation, +0.012 from making it self-consistent and +0.061 from the dipolar fields between the atoms (without a sample's shape). Half the change in each element's spin–orbit energy is Cs +0.000, La +0.000, Gd +0.014, O −0.009. That splits what two elements cause together equally between them, and would add up to the first part if second order were exact. Here the shares add up to +0.005, which is far from it, so they are at best a rough guide to which element causes the anisotropy.", "Orbital moments are means over a site's atoms, projected on orthogonalised (Löwdin) atomic orbitals, in second variation, and positive where parallel to the atom's spin.", "The dipolar part is summed over the spin density of the run without spin–orbit coupling. It leaves out each atom's field on itself, taking an atom to be all the points that lie nearest to it. With touching spheres as the atoms, it would be +0.059 meV per magnetic atom, in place of +0.061.", "In its projected form, r²SCAN sees the spin density only along the direction that is being tested, so a tilt of the spins away from that direction has no exchange field.", "The finest k-mesh has 288 points, with a smearing of 0.05 eV. The directions are compared by their free energies at that smearing. The PAW data and the cutoff, of 594 eV, are the defaults of the DFT code."]}, "run_times": {"this_property": ["r²SCAN single point (16 atoms, 36 k-points, spin-polarised): 13 s on 16 vCPUs (Intel Xeon).", "NumPy and SciPy, dipolar sum over the spin density: 6 s on 16 vCPUs (Intel Xeon).", "r²SCAN single point with force-theorem magnetic anisotropy, continued from the converged state, 2 runs (16 atoms, 36 k-points, spin-polarised): 42 s and 2.5 min (288-point k-mesh for the non-self-consistent bands) on 16 vCPUs (Intel Xeon).", "r²SCAN+SOC single point, 4 runs (16 atoms, 288 k-points, non-collinear): 4.6 to 5.1 min each on 16 vCPUs (Intel Xeon), summing to 20 min.", "Together these used 6.2 vCPU-hours."]}}